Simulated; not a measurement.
{"formula": "Na3Li3Mn2(CO3)2(PO4)2", "space_group": "P1", "property": "Bader charges", "method": {"name": "r²SCAN+U (U = 1.7 eV on Mn), with Bader's analysis of the density", "program": "our DFT code", "known_error": "In our tests on over 100 crystals, our DFT code's and VASP's mean charges of an element differed by 0.01 e in the median, and by about 0.3 e at most, in perchlorates, where our DFT code's match a calculation with all the electrons."}, "notes": ["Sites are numbered by element in the order of the structure's list, and are given only where an element's atoms differ by 0.05 e or more.", "A Bader charge is not an oxidation state: in a salt it's usually smaller, and in an alloy it also counts how the atoms share the space.", "Our own script averages the atoms' charges, and gives any maximum of the density on a bond between two like atoms of a non-metal or metalloid to those atoms.", "The remaining notes are on the crystal's structure and ground state.", "In our tests on oxides of divalent Mn or Ni, the gap in r²SCAN with a U was mostly too narrow, by up to 1.8 eV.", "r²SCAN+U can choose the wrong magnetic order, or give one to a crystal that really has none."], "structure": {"cell": {"a": 5.031, "b": 6.685, "c": 8.699, "alpha": 88.9, "beta": 86.42, "gamma": 89.24}, "sites": [["Na", "1a", 0, 0, 0], ["Na", "1a", 0.0018, 0.5094, 0.0073], ["Na", "1a", 0.5364, 0.507, 0.5041], ["Li", "1a", 0.0414, 0.2326, 0.3575], ["Li", "1a", 0.4696, 0.7683, 0.1497], ["Li", "1a", 0.5325, 0.0321, 0.5209], ["Mn", "1a", 0.0524, 0.7711, 0.6082], ["Mn", "1a", 0.4935, 0.2546, 0.8937], ["C", "1a", 0.5546, 0.2438, 0.2111], ["C", "1a", 0.947, 0.7712, 0.3047], ["P", "1a", 0.5496, 0.7584, 0.8455], ["P", "1a", 0.9981, 0.2593, 0.6576], ["O", "1a", 0.0577, 0.4516, 0.5619], ["O", "1a", 0.1001, 0.2648, 0.8202], ["O", "1a", 0.1287, 0.0886, 0.5606], ["O", "1a", 0.1993, 0.7625, 0.3187], ["O", "1a", 0.3047, 0.2476, 0.1891], ["O", "1a", 0.4416, 0.7651, 0.6843], ["O", "1a", 0.4505, 0.9365, 0.9458], ["O", "1a", 0.4613, 0.5708, 0.9406], ["O", "1a", 0.6425, 0.2355, 0.347], ["O", "1a", 0.6921, 0.2278, 0.6748], ["O", "1a", 0.7247, 0.2493, 0.0934], ["O", "1a", 0.7875, 0.7958, 0.426], ["O", "1a", 0.8571, 0.762, 0.8263], ["O", "1a", 0.8482, 0.7549, 0.1731]], "relaxed_in": "r²SCAN+U (U = 1.7 eV on Mn)", "starting_structure": "a calculated one from the Materials Project"}, "values": {"mean_charges_e": {"Na": 0.89, "Li": 0.91, "Mn": 1.57, "C": 2.35, "P": 3.86, "O": -1.5}, "charges_of_unlike_sites_e": {"O1": -1.6, "O2": -1.59, "O3": -1.61, "O4": -1.36, "O5": -1.37, "O6": -1.59, "O7": -1.6, "O8": -1.6, "O9": -1.39, "O10": -1.59, "O11": -1.35, "O12": -1.35, "O13": -1.59, "O14": -1.38}, "mean_basin_volumes_Å3": {"Na": 8.3, "Li": 3.5, "Mn": 10.5, "C": 3.5, "P": 2.8, "O": 15.9}}, "ground_state": {"method": "r²SCAN+U", "program": "our DFT code", "energy_above_hull_meV_per_atom": 30, "magnetic_order": "antiferromagnetic"}, "run_times": {"this_property": ["Our DFT code, r²SCAN+U single point with Bader charges (52 atoms, 72 k-points, spin-polarised): 7.2 min on 16 vCPUs (Intel Xeon)."]}}